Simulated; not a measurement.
{"formula": "Fe6GaSi", "space_group": "P4/mmm", "property": "phonon spectrum", "method": {"name": "harmonic phonons by finite displacements in r²SCAN", "program": "The DFT code for the forces and phonopy 4.13 for the interpolation, with our own scripts for the force constants and sums", "known_error": "In our tests on crystals that r²SCAN makes magnetic metals, the highest optical frequency at Γ, without any longitudinal shift, was typically 4% from the measured one and at worst 19% (12 crystals), but it gave a stable ferromagnet (hcp Co) a large imaginary mode in two programs."}, "notes": ["The force constants are from frozen waves at 10 distinct wavevectors, on a superlattice that is at least 14 Å across.", "The electrons are smeared by 0.15 eV, which weakens any anomaly that comes from the Fermi surface.", "The sums over the modes are given whether or not the crystal survives to each temperature, and leave out anharmonicity, thermal expansion, the electrons' part and the spins' part.", "The k-points can move a metal's low modes far: in our tests a denser mesh raised one by half in one metal, and made a large imaginary one real in another.", "An instability that the Fermi surface causes between the calculated wavevectors could be missed, as could a weak one to a uniform strain.", "The Debye temperature is that of a Debye spectrum with the same mean frequency, and can lie far from the usual one, which rests on the sound waves.", "The dispersion's lines are in the reciprocal axes of the conventional cell, and run from Γ up to the wave that doubles the primitive cell. A point with * is interpolated, which is least sure for the lowest branches, and can make a real mode imaginary.", "The remaining notes are on the crystal's structure and ground state.", "r²SCAN puts the magnetic metals Cr, Fe and Co too low in energy beside many of their compounds, so one that has been made can seem unstable, most of all where that element is among its competing phases.", "r²SCAN can give a metal moments that are too large, or that the real one lacks, and can choose the wrong order."], "caution": "The crystal's structure or ground state is in some doubt; see the notes after the results.", "structure": {"cell": {"a": 3.613, "c": 7.225}, "sites": [["Fe", "1a", 0, 0, 0], ["Fe", "1b", 0, 0, 0.5], ["Fe", "4i", 0, 0.5, 0.2554], ["Ga", "1c", 0.5, 0.5, 0], ["Si", "1d", 0.5, 0.5, 0.5]], "relaxed_in": "r²SCAN", "starting_structure": "a guess, made by putting other elements into another crystal's structure, and relaxing or resizing it with learned potentials"}, "values": {"has_imaginary_modes": false, "highest_frequency_cm-1": 358, "optical_frequencies_at_gamma_cm-1": [167, 167, 170, 170, 197, 207, 213, 233, 238, 238, 240, 242, 242, 268, 268, 278, 288, 288, 342, 342, 343], "frequencies_at_zone_boundary_cm-1": {"Z": [92, 92, 95, 95, 116, 125, 198, 201, 201, 225, 228, 232, 232, 251, 251, 253, 253, 263, 284, 303, 303, 334, 338, 338], "R": [131, 131, 134, 171, 176, 178, 186, 187, 194, 198, 207, 212, 239, 245, 251, 253, 256, 257, 264, 281, 282, 310, 323, 328], "X": [131, 146, 148, 155, 166, 166, 172, 193, 201, 214, 224, 230, 231, 232, 233, 235, 257, 264, 272, 282, 285, 311, 325, 331], "M": [133, 135, 135, 143, 146, 148, 160, 165, 165, 165, 200, 200, 222, 231, 231, 244, 269, 284, 287, 287, 316, 357, 358, 358], "A": [137, 137, 142, 143, 155, 160, 169, 176, 177, 177, 182, 202, 202, 207, 207, 224, 291, 301, 301, 304, 306, 352, 354, 354]}, "dispersion_cm-1": {"(ζ, 0, 0)": {"ζ = 0": [0, 0, 0, 167, 167, 170, 170, 197, 207, 213, 233, 238, 238, 240, 242, 242, 268, 268, 278, 288, 288, 343, 343, 343], "ζ = 1/8*": [47, 48, 63, 152, 162, 172, 173, 196, 207, 218, 228, 237, 238, 240, 242, 253, 259, 265, 283, 285, 287, 338, 339, 341], "ζ = 1/4*": [93, 94, 120, 131, 150, 181, 186, 187, 191, 225, 226, 229, 230, 244, 247, 252, 258, 269, 275, 280, 288, 329, 330, 335], "ζ = 3/8*": [124, 134, 136, 144, 163, 170, 178, 186, 206, 208, 219, 223, 228, 245, 247, 253, 259, 259, 269, 281, 286, 318, 325, 332], "ζ = 1/2": [131, 146, 148, 155, 166, 166, 172, 193, 201, 214, 224, 230, 231, 232, 233, 235, 257, 264, 272, 282, 285, 311, 325, 331]}, "(ζ, ζ, 0)": {"ζ = 0": [0, 0, 0, 167, 167, 170, 170, 197, 207, 213, 233, 238, 238, 240, 242, 242, 268, 268, 278, 288, 288, 343, 343, 343], "ζ = 1/8*": [33, 66, 105, 151, 163, 166, 168, 194, 203, 226, 228, 236, 237, 238, 239, 255, 259, 261, 278, 289, 291, 333, 338, 339], "ζ = 1/4": [70, 127, 146, 156, 162, 163, 182, 184, 187, 200, 213, 220, 228, 236, 236, 236, 263, 271, 289, 291, 297, 323, 338, 342], "ζ = 3/8*": [106, 146, 151, 153, 156, 160, 166, 167, 176, 179, 190, 208, 210, 232, 234, 252, 266, 275, 286, 286, 308, 346, 350, 354], "ζ = 1/2": [133, 135, 135, 143, 146, 148, 160, 165, 165, 165, 200, 200, 222, 231, 231, 244, 269, 284, 287, 287, 316, 357, 358, 358]}, "(0, 0, ζ)": {"ζ = 0": [0, 0, 0, 167, 167, 170, 170, 197, 207, 213, 233, 238, 238, 240, 242, 242, 268, 268, 278, 288, 288, 343, 343, 343], "ζ = 1/8*": [24, 24, 32, 153, 153, 181, 181, 191, 200, 214, 238, 238, 239, 242, 243, 243, 265, 265, 278, 291, 291, 342, 342, 342], "ζ = 1/4*": [47, 47, 63, 135, 135, 171, 192, 192, 199, 217, 236, 236, 236, 245, 245, 254, 261, 261, 279, 296, 296, 339, 341, 341], "ζ = 3/8*": [71, 71, 92, 115, 115, 147, 198, 199, 199, 221, 231, 234, 234, 248, 248, 256, 256, 261, 282, 301, 301, 336, 339, 339], "ζ = 1/2": [92, 92, 95, 95, 116, 125, 198, 201, 201, 225, 228, 232, 232, 251, 251, 253, 253, 263, 284, 303, 303, 334, 338, 338]}}, "density_of_states": {"bin_width_cm-1": 20, "percent_of_modes": [0, 0, 1, 1, 2, 3, 5, 7, 10, 10, 11, 12, 9, 6, 10, 2, 8, 4]}, "mean_frequency_cm-1": 223, "mean_frequency_by_element_cm-1": {"Fe": 217, "Ga": 192, "Si": 290}, "debye_temperature_of_the_mean_frequency_K": 428, "widest_gap_cm-1": 0, "zero_point_energy_meV_per_atom": 41.5, "vibrational_free_energy_meV_per_atom": {"50 K": 41, "100 K": 40, "200 K": 28, "298 K": 5, "600 K": -104, "1000 K": -307}, "vibrational_entropy_J_per_K_mol_atoms": {"50 K": 1.1, "100 K": 5.9, "200 K": 17.2, "298 K": 25.7, "600 K": 42.2, "1000 K": 54.8}, "isochoric_heat_capacity_J_per_K_mol_atoms": {"50 K": 3.1, "100 K": 11.7, "200 K": 20.0, "298 K": 22.5, "600 K": 24.3, "1000 K": 24.7}, "isochoric_specific_heat_at_298_K_J_per_g_K": 0.416, "mean_on_site_force_constant_N_per_m": {"Fe": 169, "Ga": 165, "Si": 146}, "rms_displacement_along_one_axis_at_298_K_Å": {"Fe": 0.068, "Ga": 0.068, "Si": 0.071}, "rms_displacement_along_one_axis_at_0_K_Å": {"Fe": 0.04, "Ga": 0.038, "Si": 0.048}, "rms_displacement_by_axis_at_298_K_Å": {"Fe": {"c": 0.068, "perpendicular to c": 0.068}, "Ga": {"c": 0.068, "perpendicular to c": 0.068}, "Si": {"c": 0.071, "perpendicular to c": 0.071}}}, "ground_state": {"method": "r²SCAN", "program": "dft", "energy_above_hull_meV_per_atom": 2, "magnetic_order": "ferromagnetic"}, "notes_on_the_results": {"notes": ["The zone's boundary is listed only where a wave doubles the cell. The softest mode there has 65% of its kinetic energy on Fe and 35% on Ga, and moves the atoms mostly perpendicular to c. Ga moves furthest.", "The spectrum has no gap wider than 6 cm⁻¹.", "The forces are those of its calculated ferromagnetic order at 0 K.", "The remaining notes are on the crystal's structure and ground state.", "Learned potentials relaxed some other structures of this formula and put them higher, and DFT didn't calculate them, so one may still be lower."]}, "run_times": {"this_property": ["r²SCAN single point (8 atoms, 1,024 k-points, spin-polarised): 89 s on 4 vCPUs (Intel Xeon).", "r²SCAN single point, 49 runs (spin-polarised): from 27 s (8 atoms, 1,024 k-points) to 19 min (32 atoms, 256 k-points) on 16 vCPUs, summing to 3.4 h.", "phonopy, phonon spectrum and thermal properties from given force constants (8 atoms): 2 s on 4 vCPUs (AMD EPYC).", "phonopy, phonon density of states from given force constants (8 atoms): 2 s on 4 vCPUs (AMD EPYC).", "phonopy, phonon dispersion from given force constants (8 atoms): 2 s on 4 vCPUs (AMD EPYC).", "Together these used 54 vCPU-hours."]}}